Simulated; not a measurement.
{"formula": "Ni5GeSe2", "space_group": "I4/mmm", "property": "optical response and colour of a metal", "method": {"name": "r²SCAN+rVV10", "program": "dft", "known_error": "In our tests on 21 metals, its reflectance near 633 nm missed the measured one by 4 percentage points in the median, but by 19 to 28 in copper, TiN and AuAl₂, and in an earlier test by 38 in VN."}, "notes": ["The spectrum is that of independent particles, without local fields or spin–orbit coupling. The free electrons' damping isn't calculated, but taken as 0.1 eV. The transitions between bands are smeared by 0.1 eV, and their lifetimes, which would smooth peaks and dips, are left out.", "A reflectance is a flat surface's at normal incidence, and the colour is that of its mirror reflection in daylight. They and ε are means over polarisations. The film is free-standing and has that mean ε, and the sunlight is AM1.5G. The sphere is far smaller than the wavelength, and a value for a range is a mean over photon energy.", "These are the figures of the magnetic order that is given, and can change much with that order. The plasma energy and colour can be far off if the moments are false. Local fields would change ε most for light polarised perpendicular to its layers.", "The lowest plasmon is taken as the first energy at which ε₁ rises through zero with an ε₂ under 2, or under 5 if that zero is sharp. The strongest peak of energy loss can lie far higher. Over 8 eV ε₁ often grazes zero, so the plasmon can be many eV wide, and another zero could have counted. Its energy hasn't been tested against measurement."], "caution": "The crystal's structure or ground state is in some doubt; see the notes after the results.", "structure": {"cell": {"a": 3.576, "c": 17.91}, "sites": [["Ni", "2a", 0, 0, 0], ["Ni", "8g", 0, 0.5, 0.0963], ["Ge", "2b", 0, 0, 0.5], ["Se", "4e", 0, 0, 0.1785]], "relaxed_in": "r²SCAN+rVV10", "starting_structure": "a calculated one from the Open Quantum Materials Database"}, "values": {"unscreened_plasma_energy_of_free_electrons_eV": 2.98, "least_unscreened_plasma_energy_over_polarisations_eV": 0.75, "polarisation_of_plasmon_and_onset": "across c", "lowest_plasmon_eV": 19.38, "interband_onset_eV": null, "reflectance_percent": {"450 nm": 59, "550 nm": 63, "633 nm": 63, "650 nm": 63}, "permittivity_at_633_nm": {"ε1": -5.9, "ε2": 25}, "interband_ε2": {"0.5 eV": 47, "0.75 eV": 24, "1 eV": 32, "1.25 eV": 37, "1.5 eV": 33, "2 eV": 24, "3 eV": 5.9, "5 eV": 6.2}, "plasmonic_quality_−ε1/ε2_at_633_nm": 0.24, "colour_CIELAB": {"L*": 83, "a*": -1, "b*": 5, "C*": 5}, "sunlight_absorbed_by_an_opaque_piece_percent": 41, "daylight_through_a_10_nm_film_percent": 24, "width_of_hyperbolic_range_eV": 0.0, "absorption_of_a_small_sphere_in_water_um2_per_um3": {"400 to 700 nm": 23, "700 to 1350 nm": 3.6}, "mean_interband_ε2_from_800_to_2500_nm": 33}, "ground_state": {"method": "r²SCAN+rVV10", "program": "dft", "energy_above_hull_meV_per_atom": 0, "magnetic_order": "antiferromagnetic"}, "notes_on_the_results": {"notes": ["The free electrons' plasma energy is 2.98 eV (3.6 across c and 0.7 along c). The plasmon is given for light polarised across c, where the crystal conducts best. That polarisation's ε₁ first rises through zero at 0.65 eV, but with an ε₂ of 30 that is too damped to count as a plasmon. The lowest zero that is sharp, or has little loss, is the plasmon at 19.38 eV.", "Up to 8 eV, the mean ε₂ of the transitions between bands has local peaks of 50 at 0.4 eV, 40 at 1.3 eV and 7.0 at 4.6 eV. For light polarised across c, the ε₂ of the transitions between bands is already over 1 at 0.3 eV, the lowest energy that is looked at, so no onset is given. A clear window, in which it stays under 1 just above the plasmon, is looked for only where the plasmon lies under 5 eV.", "Between 0.5 and 5 eV, a small sphere of it in water absorbs with its most prominent peak at 3.28 eV, where its cross-section for each volume is 60 μm² per μm³ and ε is −3.1 + 4.7i for the polarisation that absorbs most. The sphere's plasmon needs ε₁ near −3.5 and a small ε₂.", "From 3.00 eV to 3.70 eV, ε₁ is negative for one polarisation and positive for another, and that is the widest of several such stretches. But to count as hyperbolic it has to be larger in size than ε₂ in both, and no such range is 0.05 eV wide. Within that stretch it comes nearest at 3.33 eV, where ε is −2.7 + 4.7i across c and 2.2 + 3.9i along c.", "The remaining notes are on the crystal's structure and ground state.", "DFT often gives a metal weak moments that the real one lacks, so this one's may not be real."]}, "run_times": {"this_property": ["r²SCAN+rVV10 single point with independent-particle optics (8 atoms, 800 k-points, 61 empty bands, spin-polarised): 10 min on 16 vCPUs (AMD EPYC)."]}}